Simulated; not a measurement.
{"title": "The residual resistivity of amorphous Co20Al80", "composition, at.%": {"Co": 20.0, "Al": 80.0}, "series": ["The residual resistivity of amorphous Co–Al"], "method": "The Kubo–Greenwood formula, summed by our own script on the levels and velocities of plane-wave PAW DFT in VASP 6.6.1, in r²SCAN, PBEsol and LDA, all on structures that PBEsol relaxed at 400 eV on 2×2×2 k-points. Each method has one self-consistent run on each cell, on 8 other inequivalent k-points, at 400 eV, with a Gaussian smearing of 0.1 eV and the PBE PAW datasets Al and Co. These cells have no spin, since PBEsol, begun with parallel moments, had kept none over 0.15 μB by the end of its relaxation, though its iterations can lose weak ones. A periodic cell conducts perfectly by itself, so each one's conductivity, as a mean over directions, was summed with an added scattering rate η of 0.1 to 0.5 eV (a Lorentzian's half width), and fitted to 1/(ρ + aη) + cη. The result is the cells' mean ρ, and the extrapolation is our own. The atoms are at rest, so it leaves out phonons, as well as grain boundaries, surfaces, spin–orbit coupling and localisation beyond the cell.", "structures found by": "Three glasses of 140 atoms in a cube were quenched on the learned potential PET-MAD-XS, which has no spin, with every mass set to 40 u. Each random packing was held at 3200 K for 4 ps, cooled to 960 K at a fixed volume, in 20 ps, and then further at zero pressure. The learned potential PET-MAD relaxed its atoms, and PBEsol then relaxed those and its volume. That is a far faster quench than any real one, and a deposited film may be less dense, differently ordered, partly crystalline or of several phases.", "our tests": "We haven't tested the size of the glass's cell, or the speed of its quench.", "lab check": "This method missed its lab check on glasses. r²SCAN (or PBEsol, for one with moments) was off by a factor of 1.5 on average, where our limit for passing is 1.35, against the measured resistivities of 14 amorphous alloys of transition metals with Si, Al or N. It was too low for 12 of them, and sevenfold too low for the richest in Si. It also put two of Ti with Si in the wrong order, among three pairs that differ only in composition. All were of two elements, only one had N, and none had Cu, Ru, Rh, Ir, B, C, O or two transition metals.", "results": {"r²SCAN": {"the residual resistivity, in µΩ·cm": 137, "the same from each cell alone, µΩ·cm": [134, 153, 125], "the same from η of 0.2 to 0.6 eV, µΩ·cm": 141, "states at the Fermi level, per eV and atom": 0.35}, "PBEsol": {"the residual resistivity, in µΩ·cm": 129, "the same from each cell alone, µΩ·cm": [126, 141, 119], "the same from η of 0.2 to 0.6 eV, µΩ·cm": 131, "states at the Fermi level, per eV and atom": 0.37}, "LDA": {"the residual resistivity, in µΩ·cm": 127, "the same from each cell alone, µΩ·cm": [124, 139, 117], "the same from η of 0.2 to 0.6 eV, µΩ·cm": 129, "states at the Fermi level, per eV and atom": 0.37}}, "the methods' range, as % of their mean": 8, "each element's rough share of the states at the Fermi level within the atoms' spheres, in r²SCAN, %": {"Co": 72, "Al": 28}, "the relaxed cells, in PBEsol": {"density, g/cm³": 3.72, "shortest and typical distance from an atom of the first element to the nearest of the second, Å": {"Co–Co": [2.56, 3.05], "Co–Al": [2.28, 2.34], "Al–Al": [2.5, 2.64]}}, "the first cell": {"vectors, Å": [[12.812, 0.0, 0.0], [0.0, 12.812, 0.0], [0.0, 0.0, 12.812]], "atoms, Å": [["Al", 9.18, 3.57, 5.38], ["Al", 10.95, 8.36, 1.59], ["Al", 6.08, 7.26, 3.09], ["Al", 10.6, 2.29, 11.54], ["Al", 0.66, 7.02, 1.09], ["Al", 9.9, 0.09, 9.77], ["Al", 5.36, 5.53, 0.75], ["Al", 5.43, 5.17, 8.16], ["Al", 8.49, 9.1, 9.77], ["Al", 7.99, 12.64, 3.26], ["Al", 7.42, 11.6, 9.49], ["Al", 10.8, 12.76, 0.42], ["Al", 11.41, 10.36, 3.41], ["Al", 11.37, 6.6, 11.8], ["Al", 7.94, 4.83, 0.29], ["Al", 10.71, 8.01, 4.64], ["Al", 6.53, 0.23, 7.31], ["Al", 6.87, 3.37, 6.82], ["Al", 11.24, 1.87, 5.07], ["Al", 5.36, 10.41, 7.82], ["Al", 4.54, 2.46, 6.12], ["Al", 12.68, 9.04, 11.77], ["Al", 2.14, 12.19, 1.94], ["Al", 6.73, 12.07, 1.02], ["Al", 8.39, 0.23, 11.95], ["Al", 0.56, 9.81, 1.66], ["Al", 2.95, 0.89, 4.79], ["Al", 5.63, 7.24, 5.99], ["Al", 5.91, 9.97, 5.13], ["Al", 5.18, 12.37, 11.65], ["Al", 9.9, 11.38, 5.58], ["Al", 11.09, 8.19, 7.5], ["Al", 3.89, 12.63, 7.13], ["Al", 0.48, 1.04, 3.69], ["Al", 3.4, 9.47, 1.75], ["Al", 8.4, 9.85, 3.93], ["Al", 5.12, 9.8, 12.4], ["Al", 0.96, 0.15, 6.59], ["Al", 0.38, 1.67, 11.17], ["Al", 4.22, 3.09, 0.61], ["Al", 0.22, 1.38, 0.98], ["Al", 0.25, 11.78, 12.38], ["Al", 11.17, 6.02, 2.69], ["Al", 7.39, 5.65, 10.45], ["Al", 11.09, 0.32, 7.28], ["Al", 2.45, 2.23, 2.46], ["Al", 5.23, 4.15, 10.94], ["Al", 3.41, 9.21, 6.23], ["Al", 0.34, 7.58, 5.65], ["Al", 7.23, 5.39, 4.88], ["Al", 5.63, 0.24, 4.77], ["Al", 9.09, 10.73, 1.44], ["Al", 7.61, 10.31, 11.9], ["Al", 2.91, 3.98, 4.58], ["Al", 11.58, 4.24, 9.82], ["Al", 6.44, 1.88, 0.06], ["Al", 2.0, 10.8, 7.99], ["Al", 10.29, 10.63, 8.4], ["Al", 1.94, 8.78, 3.88], ["Al", 2.93, 0.65, 12.61], ["Al", 1.17, 11.31, 4.22], ["Al", 8.46, 1.03, 5.6], ["Al", 12.74, 7.17, 9.57], ["Al", 0.56, 4.1, 1.51], ["Al", 11.83, 4.84, 5.06], ["Al", 11.08, 3.1, 7.38], ["Al", 3.85, 11.13, 3.77], ["Al", 10.02, 5.76, 6.93], ["Al", 9.75, 6.68, 9.54], ["Al", 3.9, 10.59, 10.03], ["Al", 8.33, 7.66, 5.78], ["Al", 1.16, 5.88, 3.49], ["Al", 3.18, 6.06, 10.14], ["Al", 10.77, 4.41, 0.47], ["Al", 12.68, 9.91, 9.15], ["Al", 0.91, 2.96, 6.05], ["Al", 8.91, 4.42, 2.77], ["Al", 5.19, 4.65, 3.29], ["Al", 8.15, 3.08, 11.16], ["Al", 3.5, 6.82, 2.35], ["Al", 0.76, 2.63, 8.67], ["Al", 2.81, 4.28, 7.55], ["Al", 12.52, 10.42, 6.46], ["Al", 6.6, 1.29, 10.15], ["Al", 4.83, 0.73, 2.22], ["Al", 8.66, 7.2, 2.94], ["Al", 2.75, 0.4, 9.66], ["Al", 2.61, 3.31, 10.5], ["Al", 6.88, 2.43, 3.06], ["Al", 11.28, 3.02, 2.7], ["Al", 9.01, 2.09, 1.14], ["Al", 4.33, 8.08, 8.73], ["Al", 12.64, 5.36, 7.54], ["Al", 0.47, 4.53, 11.72], ["Al", 2.69, 5.25, 12.76], ["Al", 6.0, 9.8, 2.24], ["Al", 2.03, 6.97, 7.74], ["Al", 2.06, 8.73, 10.17], ["Al", 10.72, 10.83, 11.09], ["Al", 9.72, 8.64, 12.18], ["Al", 3.04, 7.89, 12.52], ["Al", 5.47, 7.25, 11.3], ["Al", 7.44, 7.67, 0.54], ["Al", 10.62, 0.18, 3.11], ["Al", 4.61, 2.2, 8.75], ["Al", 6.99, 7.57, 8.34], ["Al", 3.35, 6.56, 5.15], ["Al", 9.01, 4.3, 8.84], ["Al", 2.62, 10.69, 12.37], ["Al", 8.69, 1.83, 8.24], ["Al", 7.96, 10.01, 7.08], ["Al", 12.73, 12.61, 9.34], ["Co", 6.85, 3.45, 9.2], ["Co", 4.3, 8.63, 3.99], ["Co", 9.59, 6.55, 0.75], ["Co", 12.01, 12.29, 5.0], ["Co", 2.57, 1.77, 7.32], ["Co", 1.89, 2.82, 12.8], ["Co", 4.41, 1.84, 11.21], ["Co", 4.57, 2.43, 3.75], ["Co", 11.27, 10.41, 0.52], ["Co", 2.95, 4.49, 2.16], ["Co", 4.32, 11.62, 1.09], ["Co", 1.14, 5.05, 9.45], ["Co", 8.82, 12.32, 7.57], ["Co", 5.12, 7.87, 0.89], ["Co", 10.83, 8.68, 9.91], ["Co", 11.41, 1.82, 9.35], ["Co", 5.06, 4.8, 5.75], ["Co", 1.38, 5.4, 5.8], ["Co", 0.58, 3.48, 3.8], ["Co", 9.59, 5.8, 4.64], ["Co", 1.5, 11.16, 10.37], ["Co", 1.16, 6.87, 11.6], ["Co", 7.51, 11.66, 5.39], ["Co", 12.64, 7.95, 3.21], ["Co", 5.15, 12.45, 9.21], ["Co", 9.22, 2.03, 3.51], ["Co", 12.59, 12.11, 2.13], ["Co", 9.67, 4.92, 11.19]]}, "run_times": ["melting and quenching, on the learned potential PET-MAD-XS, 3 runs (140 atoms): 769 to 1,604 s each on 4 vCPUs (AMD EPYC).", "relaxations with the learned potential PET-MAD, and not DFT, 3 runs (140 atoms): 23 to 66 s each on 4 vCPUs (AMD EPYC).", "PBEsol test for moments, in VASP, 3 runs (140 atoms): 297 to 470 s each on 32 vCPUs (AMD EPYC).", "PBEsol relaxation, in VASP, 8 runs (140 atoms): 700 to 1,563 s each on 32 vCPUs (AMD EPYC, Intel Xeon).", "r²SCAN single point with optical matrix elements, in VASP, 3 runs (140 atoms): 780 to 1,179 s each on 32 vCPUs (AMD EPYC, Intel Xeon).", "PBEsol single point with optical matrix elements, in VASP, 3 runs (140 atoms): 430 to 931 s each on 32 vCPUs (AMD EPYC, Intel Xeon).", "LDA single point with optical matrix elements, in VASP, 3 runs (140 atoms): 456 to 768 s each on 32 vCPUs (AMD EPYC, Intel Xeon)."]}